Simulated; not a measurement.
{"formula": "La2Co2PdP4", "space_group": "P-4m2", "property": "magnetocrystalline anisotropy and orbital moments", "method": {"name": "r²SCAN with spin–orbit coupling, in the projected form, by second variation, summed by tetrahedra", "program": "dft", "known_error": "On 20 ferromagnetic metals in our tests, given their measured structures and orders, it had the measured easy direction for 16 and the anisotropy constant within a factor of two for 10, but another order can reverse its sign. r²SCAN has no unique form for spins that can tilt. On 60 random magnets with small cells, in the DFT code but with smearing, older PAW data and coarser k-meshes, the spin–orbit part in its multicollinear form, which we trust less, differed from the projected form's by a median of 21%, and had the other sign for 6. In the projected form, second variation came within 10% of self-consistent runs for 56 of the 58 of those that had both."}, "notes": ["The anisotropy is for 0 K, and includes the dipolar energy. We haven't tested the orbital moments against measurements.", "The remaining notes are on the crystal's structure and ground state.", "r²SCAN puts the magnetic metals Cr, Fe and Co too low in energy beside many of their compounds, so one that has been made can seem unstable, most of all where that element is among its competing phases.", "r²SCAN can give a metal moments that are too large, or that the real one lacks, and can choose the wrong order."], "caution": "The crystal's structure or ground state is in some doubt; see the notes after the results.", "structure": {"cell": {"a": 4.029, "c": 9.662}, "sites": [["La", "2g", 0, 0.5, 0.2552], ["Co", "1a", 0, 0, 0], ["Co", "1b", 0.5, 0.5, 0], ["Pd", "1c", 0.5, 0.5, 0.5], ["P", "2g", 0, 0.5, 0.6436], ["P", "2g", 0, 0.5, 0.8883]], "relaxed_in": "r²SCAN", "starting_structure": "a calculated one, made by putting other elements into a structure from the Materials Project or the Crystallography Open Database and relaxing it with the learned potential PET-OMat"}, "values": {"anisotropy_constant_MJ_per_m3": -0.15, "anisotropy_energy_meV_per_magnetic_atom": -0.074, "easy_plane_at_right_angles_to": "c", "direction_is_clear_of_the_k_point_error": true, "orbital_moments_μB": {"spins along c": {"Co1": 0.036, "Co2": 0.037, "P2": 0.002}, "spins along a": {"Co1": 0.022, "Co2": 0.033, "P2": 0.0}}}, "ground_state": {"method": "r²SCAN", "program": "dft", "energy_above_hull_meV_per_atom": 62, "magnetic_order": "antiferromagnetic", "kind_of_order_is_decided_in_this_method": false}, "notes_on_the_results": {"notes": ["In the calculated order, spins are parallel out to 9.01 Å, and opposed in all of the Co1–Co1 pairs at 9.66 Å and in all of the Co2–Co2 pairs at 9.66 Å. An element's sites are numbered as they come in the structure. The real crystal's pattern can be another.", "Spin–orbit coupling is added to the collinear state by second variation. In r²SCAN the spin moments within atomic spheres are Co1 ±0.86, Co2 ±1.00 μB.", "The spins lie in the plane at right angles to c. Along c they cost 0.074 meV per magnetic atom more, so K = −0.151 MJ/m³, to within about 0.004 from the k-points and how they are summed.", "In meV per magnetic atom, the energy along a less that along c is made of −0.064 from spin–orbit coupling in second variation with smearing, +0.002 from removing the smearing and −0.012 from the dipolar fields between the atoms (without a sample's shape). Half the change in each element's spin–orbit energy is La −0.018, Co −0.071, Pd +0.019, P +0.008. That splits what two elements cause together equally between them, and would add up to the first part if second order were exact.", "Orbital moments are means over a site's atoms, projected on orthogonalised (Löwdin) atomic orbitals, in second variation, and positive where parallel to the atom's spin.", "The dipolar part is summed over the spin density of the run without spin–orbit coupling. It leaves out each atom's field on itself, taking an atom to be all the points that lie nearest to it. With touching spheres as the atoms, it would be −0.011 meV per magnetic atom, in place of −0.012.", "In its projected form, r²SCAN sees the spin density only along the direction that is being tested, so a tilt of the spins away from that direction has no exchange field.", "The finest k-mesh has 1,296 points. The directions' energies are summed on it by tetrahedra, which have no smearing but converge more slowly with the k-mesh. The density, the spin and orbital moments and the elements' shares have a Gaussian smearing of 0.1 eV. The PAW data and the cutoff, of 561 eV, are the defaults of the DFT code.", "The remaining notes are on the crystal's structure and ground state.", "The magnetic order is undecided, since the lowest states are too close to rank with confidence."]}, "run_times": {"this_property": ["r²SCAN single point (18 atoms, 162 k-points, spin-polarised): 51 s on 8 vCPUs (Intel Xeon).", "NumPy and SciPy, dipolar sum over the spin density: 10 s on 8 vCPUs (Intel Xeon).", "r²SCAN single point with force-theorem magnetic anisotropy, continued from the converged state, 2 runs (18 atoms, 162 k-points, spin-polarised): 2.0 min and 8.1 min (1,296-point k-mesh for the non-self-consistent bands) on 8 vCPUs (Intel Xeon).", "Together these used 89 vCPU-minutes."]}}